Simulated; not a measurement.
{"formula": "Ca2MoO5", "space_group": "C2", "property": "elastic stiffness", "method": {"name": "r²SCAN, from the stresses under strains of about 1% with the atoms relaxed, at 0 K", "program": "dft", "known_error": "In our tests of r²SCAN on semiconductors and insulators without moments, the bulk modulus was typically 6% from the measured one (167 crystals), and the shear modulus 4%, mostly too high (57)."}, "notes": ["The constants are the independent ones, in Voigt's notation, with x along a and y in the plane of a and b.", "The first three moduli are a polycrystal's, as Hill's means of Reuss's and Voigt's bounds, and they give the sound speeds and the Debye temperature. The hydrostatic bulk modulus is a single crystal's, in the limit of zero pressure. The minimum conductivity is Cahill's estimate of what vibrations alone would carry in the same solid fully disordered, at high temperature, and isn't the crystal's.", "An elastically stable crystal can still have unstable vibrations.", "The remaining notes are on the crystal's structure and ground state.", "In a wide-gap oxide of Ti, V, Nb, Ta, Mo or W, the gap in r²SCAN is typically 0 to 15% below the measured edge of absorption, by our tests."], "values": {"bulk_modulus_GPa": 79.9, "shear_modulus_GPa": 31.0, "young_modulus_GPa": 82.4, "poisson_ratio": 0.33, "elastically_stable": true, "elastic_constants_GPa": {"C11": 125, "C12": 53.1, "C13": 55.8, "C22": 97.6, "C23": 65.2, "C33": 170, "C44": 15.7, "C55": 48.7, "C66": 36.6, "C15": -18.6, "C25": 8.6, "C35": -11.4, "C46": -1.6}, "density_g_per_cm3": 3.54, "hydrostatic_bulk_modulus_GPa": 77.5, "bulk_modulus_bounds_GPa": [77.5, 82.4], "shear_modulus_bounds_GPa": [27.3, 34.8], "universal_anisotropy_index": 1.4, "bulk_over_shear_modulus": 2.58, "young_moduli_along_x_y_z_GPa": [83.6, 56.6, 119], "linear_compressibilities_along_x_y_z_per_TPa": [4.58, 6.3, 2.03], "longitudinal_sound_speed_km_per_s": 5.86, "transverse_sound_speed_km_per_s": 2.96, "mean_sound_speed_km_per_s": 3.32, "debye_temperature_K": 401, "minimum_lattice_thermal_conductivity_W_per_m_K": 1.1}, "structure": {"cell": {"a": 10.414, "b": 4.339, "c": 6.45, "beta": 124.41}, "sites": [["Ca", "4c", 0.1963, 0, 0.7431], ["Mo", "2a", 0, 0.0648, 0], ["O", "2a", 0, 0.4727, 0], ["O", "4c", 0.0454, 0.9758, 0.318], ["O", "4c", 0.2134, 0.9985, 0.1276]], "relaxed_in": "r²SCAN", "starting_structure": "a calculated one from the Alexandria database"}, "ground_state": {"method": "r²SCAN", "program": "dft", "energy_above_hull_meV_per_atom": 71, "magnetic_order": "none"}, "run_times": {"this_property": ["r²SCAN relaxation in a fixed cell for the elastic constants, 9 runs (8 atoms, 180 k-points): from 7 s (4 steps) to 20 s (5 steps) on 16 vCPUs (AMD EPYC), summing to 1.9 min."]}}